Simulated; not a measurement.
{"formula": "CuAlS2", "space_group": "I-42d", "property": "elastic stiffness", "method": {"name": "r²SCAN, from the stresses under strains of about 1% with the atoms relaxed, at 0 K", "program": "dft", "known_error": "In our tests of r²SCAN on semiconductors and insulators without moments, the bulk modulus was typically 6% from the measured one (167 crystals), and the shear modulus 4%, mostly too high (57)."}, "notes": ["The constants are the independent ones, in Voigt's notation, with x along a and y in the plane of a and b.", "The first three moduli are a polycrystal's, as Hill's means of Reuss's and Voigt's bounds, and they give the sound speeds and the Debye temperature. The hydrostatic bulk modulus is a single crystal's, in the limit of zero pressure. The minimum conductivity is Cahill's estimate of what vibrations alone would carry in the same solid fully disordered, at high temperature, and isn't the crystal's.", "An elastically stable crystal can still have unstable vibrations.", "The remaining notes are on the crystal's structure and ground state.", "r²SCAN puts Cu's and Ag's filled d levels too high, so such a compound's gap is typically 0.6 to 1.1 eV too narrow, and can close."], "structure": {"cell": {"a": 5.294, "c": 10.478}, "sites": [["Cu", "4a", 0, 0, 0], ["Al", "4b", 0, 0, 0.5], ["S", "8d", 0.2568, 0.25, 0.125]], "relaxed_in": "r²SCAN", "starting_structure": "a measured one from the Crystallography Open Database"}, "values": {"bulk_modulus_GPa": 88.3, "shear_modulus_GPa": 38.3, "young_modulus_GPa": 100, "poisson_ratio": 0.31, "elastically_stable": true, "elastic_constants_GPa": {"C11": 118, "C12": 69.9, "C13": 73.7, "C33": 124, "C44": 52.9, "C66": 52.1}, "density_g_per_cm3": 3.5, "hydrostatic_bulk_modulus_GPa": 88.3, "bulk_modulus_bounds_GPa": [88.3, 88.3], "shear_modulus_bounds_GPa": [35.4, 41.1], "universal_anisotropy_index": 0.81, "bulk_over_shear_modulus": 2.31, "young_moduli_along_x_y_z_GPa": [65.4, 65.4, 66.1], "linear_compressibilities_along_x_y_z_per_TPa": [4.02, 4.02, 3.29], "longitudinal_sound_speed_km_per_s": 6.31, "transverse_sound_speed_km_per_s": 3.31, "mean_sound_speed_km_per_s": 3.7, "debye_temperature_K": 418, "minimum_lattice_thermal_conductivity_W_per_m_K": 1.0}, "measured": ["The measured bulk modulus is 99 GPa, at 300 K, by x-ray diffraction (quoted by Yu et al., Chalcogenide Letters, 2019).", "Crystals usually soften as they warm, so a modulus that is measured at room temperature tends to lie below the true one at 0 K.", "Measured: bulk modulus 99 GPa (chalcopyrite).", "Measured: bulk modulus 94 GPa (chalcopyrite).", "Measured: density 3.47 g/cm³ (chalcopyrite).", "Measured: density 3.45 g/cm³."], "ground_state": {"method": "r²SCAN", "program": "dft", "energy_above_hull_meV_per_atom": 0, "magnetic_order": "none"}, "run_times": {"this_property": ["r²SCAN relaxation in a fixed cell for the elastic constants, 2 runs (8 atoms, 147 k-points, 5 steps): 15 to 17 s each on 16 vCPUs.", "r²SCAN relaxation in a fixed cell for the elastic constants, 2 runs (8 atoms, 147 k-points, 5 steps): 55 to 56 s each on 4 vCPUs (AMD EPYC).", "Together these used 16 vCPU-minutes."]}}